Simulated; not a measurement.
{"formula": "Y3Zn2Al", "space_group": "P4/mmm", "property": "optical response and colour of a metal", "method": {"name": "r²SCAN", "program": "dft", "known_error": "In our tests on 21 metals, its reflectance near 633 nm missed the measured one by 4 percentage points in the median, but by 19 to 28 in copper, TiN and AuAl₂, and in an earlier test by 38 in VN."}, "notes": ["The spectrum is that of independent particles, without local fields or spin–orbit coupling. The free electrons' damping isn't calculated, but taken as 0.1 eV. The transitions between bands are smeared by 0.1 eV, and their lifetimes, which would smooth peaks and dips, are left out.", "A reflectance is a flat surface's at normal incidence, and the colour is that of its mirror reflection in daylight. They and ε are means over polarisations. The film is free-standing and has that mean ε, and the sunlight is AM1.5G. The sphere is far smaller than the wavelength, and a value for a range is a mean over photon energy.", "The lowest plasmon is taken as the first energy at which ε₁ rises through zero with an ε₂ under 2, or under 5 if that zero is sharp. The strongest peak of energy loss can lie far higher. Over 8 eV ε₁ often grazes zero, so the plasmon can be many eV wide, and another zero could have counted. Its energy hasn't been tested against measurement."], "values": {"unscreened_plasma_energy_of_free_electrons_eV": 3.59, "least_unscreened_plasma_energy_over_polarisations_eV": 3.38, "polarisation_of_plasmon_and_onset": "none, as they are those of the mean ε", "lowest_plasmon_eV": 12.98, "interband_onset_eV": null, "reflectance_percent": {"450 nm": 53, "550 nm": 54, "633 nm": 55, "650 nm": 55}, "permittivity_at_633_nm": {"ε1": 2.4, "ε2": 23}, "interband_ε2": {"0.5 eV": 15, "0.75 eV": 10, "1 eV": 15, "1.25 eV": 20, "1.5 eV": 25, "2 eV": 23, "3 eV": 15, "5 eV": 4.5}, "colour_CIELAB": {"L*": 78, "a*": 1, "b*": 1, "C*": 2}, "sunlight_absorbed_by_an_opaque_piece_percent": 46, "daylight_through_a_10_nm_film_percent": 22, "width_of_hyperbolic_range_eV": 0.0, "absorption_of_a_small_sphere_in_water_um2_per_um3": {"400 to 700 nm": 14, "700 to 1350 nm": 4.6}, "mean_interband_ε2_from_800_to_2500_nm": 17}, "structure": {"cell": {"a": 3.559, "c": 10.846}, "sites": [["Y", "1a", 0, 0, 0], ["Y", "2g", 0, 0, 0.328], ["Zn", "2h", 0.5, 0.5, 0.163], ["Al", "1d", 0.5, 0.5, 0.5]], "relaxed_in": "r²SCAN", "starting_structure": "a calculated one from the Alexandria database"}, "ground_state": {"method": "r²SCAN", "program": "dft", "energy_above_hull_meV_per_atom": 6, "magnetic_order": "none"}, "notes_on_the_results": {"notes": ["The free electrons' plasma energy is 3.59 eV (3.7 across c and 3.4 along c). The mean ε₁ first rises through zero at 0.78 eV, but with an ε₂ of 13 that is too damped to count as a plasmon. The lowest zero that is sharp, or has little loss, is the plasmon at 12.98 eV.", "Up to 8 eV, the mean ε₂ of the transitions between bands has local peaks of 26 at 1.6 eV and 6.7 at 6.4 eV. It is already over 1 at 0.3 eV, the lowest energy that is looked at, so no onset is given. A clear window, in which it stays under 1 just above the plasmon, is looked for only where the plasmon lies under 5 eV.", "The absorption of a small sphere of it in water has no strong, clear peak between 0.5 and 5 eV, but rises to 114 μm² per μm³ by 5 eV. The sphere's plasmon needs ε₁ near −3.5 and a small ε₂.", "From 2.11 eV to 2.29 eV, ε₁ is negative for one polarisation and positive for another, and that is the widest of several such stretches. But to count as hyperbolic it has to be larger in size than ε₂ in both, and no such range is 0.05 eV wide. Within that stretch it comes nearest at 2.14 eV, where ε is −0.85 + 22i across c and 0.75 + 21i along c."]}, "run_times": {"this_property": ["r²SCAN single point with independent-particle optics (6 atoms, 432 k-points, 87 bands, k·p interpolation between the k-points): 29 s on 4 vCPUs (AMD EPYC)."]}}